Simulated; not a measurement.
{"formula": "ScZrMn4", "space_group": "F-43m", "property": "magnetic moments under pressure", "method": {"name": "r²SCAN, from cells of slightly less and more volume with the shape and atoms relaxed, at 0 K", "program": "dft", "known_error": "In our tests of r²SCAN on three strongly magnetic metals, the net moment's fall with pressure was within 12% of the measured one in two of them, but three times too small in YFe₂, and in 29 crystals whose d ln m/d ln V was 1 or more, another meta-GGA found no magnetic order in half, and typically differed by a factor of two in the rest."}, "notes": ["r²SCAN can give V, Cr or Mn moments that are too large, or that the real metal lacks, and may then make it far too soft. In one test, on ten metals in which a third or more of the atoms were of those elements and had at least 1 μB, three bulk moduli were 24 to 43% below the measured ones, and the rest within 18%.", "The remaining notes are on the crystal's structure and ground state.", "r²SCAN can give a metal moments that are too large, or that the real one lacks, and can choose the wrong order.", "r²SCAN's large moments on Mn made several metals' volumes over 5% too large in our tests."], "caution": "The crystal's structure or ground state is in some doubt; see the notes after the results.", "values": {"log_moment_slope_with_log_volume": 1.3, "hydrostatic_bulk_modulus_GPa": 72.8}, "structure": {"cell": {"a": 7.333}, "sites": [["Sc", "4a", 0, 0, 0], ["Zr", "4c", 0.25, 0.25, 0.25], ["Mn", "16e", 0.6251, 0.6251, 0.6251]], "relaxed_in": "r²SCAN", "starting_structure": "a calculated one from the Alexandria database"}, "ground_state": {"method": "r²SCAN", "program": "dft", "energy_above_hull_meV_per_atom": 30, "magnetic_order": "antiferromagnetic"}, "notes_on_the_results": {"notes": ["With 2% less and more volume (steps of 0.02 in ln V), and the shape and atoms relaxed, in the same magnetic order, the pressure changes by +1.54 and −1.37 GPa, which is a bulk modulus of 72.8 GPa.", "The integral of the spin density's size, which is 2.43 μB per atom, changes by −2.60% when squeezed and by +2.62% when stretched, so d ln m/d ln V is 1.30.", "The remaining notes are on the crystal's structure and ground state.", "In its magnetic order, a distortion strains the crystal by up to 2.4%, which is averaged out in the structure that is given."]}, "run_times": {"this_property": ["r²SCAN relaxation in a fixed cell, 7 runs (6 atoms, 10×10×10 k-mesh, spin-polarised): from 24 s (2 steps) to 39 s (3 steps) on 16 vCPUs (AMD EPYC), summing to 3.7 min."]}}